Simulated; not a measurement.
{"title": "H* + H* → H₂(g), at an adatom and the nearest rest atom (Si–H and Si–H) on Si(111)-2×2 with adatoms", "sort": "recombinative desorption", "process": "epitaxy on Si from the vapour, or its doping, pretreatment or contamination", "equation": "H* + H* → H₂(g)", "surface": "Si(111)-2×2 with adatoms: one adatom over a second-layer atom (the T4 site) and one rest atom in each 2×2 unit, as a model of the clean face's larger reconstruction. It is clean but for the reacting site. The site is an adatom and the nearest rest atom (Si and Si), which each bear H. In the equation, * marks a group on the surface.", "series": [{"series": "recombinative desorption, as the face changes (reaction: H* + H* → H₂(g); crystal: Si; cover of the other sites: none)", "what_changes": "the face", "here": "(111)-2×2 with adatoms, at an adatom and the nearest rest atom (Si–H and Si–H)"}, {"series": "recombinative desorption, as the reaction changes (crystal: Si; face: (111)-2×2 with adatoms; cover of the other sites: none; site: an adatom and the nearest rest atom)", "what_changes": "the reaction", "here": "H* + H* → H₂(g), at an adatom and the nearest rest atom (Si–H and Si–H)"}, {"series": "recombinative desorption, as the crystal changes (reaction: H* + H* → H₂(g); face: (111)-2×2 with adatoms; cover of the other sites: none; site: an adatom and the nearest rest atom)", "what_changes": "the crystal", "here": "Si, at an adatom and the nearest rest atom (Si–H and Si–H)"}, {"series": "recombinative desorption, as the site's atoms change (reaction: H* + H* → H₂(g); crystal: Si; face: (111)-2×2 with adatoms; cover of the other sites: none; site: an adatom and the nearest rest atom)", "what_changes": "the site's atoms", "here": "at an adatom and the nearest rest atom (Si–H and Si–H)"}], "method": {"slab": "The slab has 8 atomic layers, and was built at the bulk's r²SCAN+rVV10 lattice constants. Its lowest two layers are held, as is the underside's ending of H. The top's reconstruction and cover were chosen, and weren't tested against others. For this record DFT relaxed all but the 36 held atoms of the slab's 113 (Si₉₉H₁₄), in a periodic cell of 13.31 by 13.31 Å at 60° (1.54 nm²) that is 27.5 Å high.", "dft": "Plane-wave PAW DFT in our DFT code, with a cutoff of 510 eV (around which the plane waves fade out), a 2×2 mesh of k-points shifted from Γ by 0.5 and 0.5 of a step, Gaussian smearing of 0.02 eV and a dipole correction. Each gas is one molecule in a box, at the same cutoff. Structures were converged on r²SCAN+rVV10's own forces, to 0.03 eV/Å unless a doubt says otherwise, by our optimiser, in which a learned potential only chooses the next point. Each energy is then a single point with a search for lower electronic states, magnetic ones included. The values in HSE06-D3(BJ), rev-vdW-DF2 and RPBE are such single points on r²SCAN+rVV10's structures, and not those methods' own minima or saddles. RPBE has no dispersion term, so can put a state that dispersion binds, as it does a large adsorbed molecule, far too high.", "search": "Paths were searched with the potential PET-MAD (PET-MAD-S 1.6, learned from r²SCAN without spin), with D3(BJ) added. From 2 choices of reacting atoms it relaxed 95 poses with the bonds half made, tried to climb from 2 of them to saddles, and drove the bonds from 10 other starts, and found 12 paths, repeats included. One of the lowest paths was then tried in DFT. Each saddle has a negative curvature in DFT, and was followed down on both sides. A lower path, or another reaction altogether, may exist.", "zero_point_terms": "They are harmonic, from the vibrations of 13 atoms at and around the reacting bonds, with all the others held. Each is for r²SCAN+rVV10's own states, and needn't suit a method whose value is between others."}, "known_errors": ["This sort of step missed our check against measurements. Against 6 measured barriers to the desorption of H₂ from Si, Ge and diamond, and of HCl and HBr from Ge, with zero-point terms added and the lowest of our mechanisms for each, r²SCAN+rVV10 was off by 0.33 eV on average (15% of their mean size), and too high in 4. On the same structures the error was 0.34 eV (15%) in HSE06-D3(BJ), 0.43 eV (19%) in rev-vdW-DF2, 0.49 eV (21%) in RPBE. Of 8 differences over 0.3 eV between those cases, r²SCAN+rVV10 had the right sign in 8, and was off by 0.63 eV (39%) on average. Most of the references rest on desorption peaks with an assumed prefactor, and are uncertain by about 15%. The largest misses, on diamond, are each for one mechanism. ", "In 94 random steps of this kind, a second search with two to four times the tries found a path more than 0.1 eV lower, or one with no barrier, in 6, where barriers averaged 1.0 eV. Six slower ones hadn't ended, and neither search can find a mechanism that wasn't among its routes.", "On our structures, mostly of non-metals, VASP's single points repeated 133 of r²SCAN+rVV10's barriers to 0.008 eV on average (1% of their mean size), and 159 reaction energies to 0.012 eV (1%). A finer k-mesh moved such values by under 0.01 eV on average (under 1%), and by 0.17 eV at most.", "Energies are electronic ones, extrapolated to no smearing, with no zero-point, thermal or entropy terms and no spin–orbit coupling. They hold for this slab and coverage, and the slab's size wasn't varied for this case."], "reacting_bonds": {"site_and_mechanism": "the two groups join and leave", "bonds_to_form": ["H112–H113"], "bonds_to_break": ["Si110–H112", "Si3–H113"], "bonds_free_to_break_or_stay": ["Si110–Si4"]}, "outcome": "One saddle was found on the path.", "values": [{"quantity": "barrier", "definition": "The energy of the saddle less that of the surface before the step.", "eV": {"r²SCAN+rVV10": 2.36, "HSE06-D3(BJ)": 2.38, "rev-vdW-DF2": 2.12, "RPBE": 2.22}, "agreement": "The slab's 3 methods with dispersion span 0.26 eV, or 11% of r²SCAN+rVV10's value.", "zero_point_term_to_add_eV": {"r²SCAN+rVV10": -0.13}}, {"quantity": "reverse barrier", "definition": "The energy of the saddle less that of the path's end.", "eV": {"r²SCAN+rVV10": 0.69, "HSE06-D3(BJ)": 0.64, "rev-vdW-DF2": 0.72, "RPBE": 0.84}, "agreement": "The slab's 3 methods with dispersion span 0.08 eV, or 12% of r²SCAN+rVV10's value.", "zero_point_term_to_add_eV": {"r²SCAN+rVV10": -0.01}}, {"quantity": "reaction energy", "definition": "The energy of the products apart less that of the surface before the step. It's negative where the step releases energy. The surface after is the lowest of 2 relaxed forms.", "eV": {"r²SCAN+rVV10": 1.7, "HSE06-D3(BJ)": 1.81, "rev-vdW-DF2": 1.45, "RPBE": 1.38}, "agreement": "The slab's 3 methods with dispersion agree on the sign, and span 0.36 eV, or 21% of r²SCAN+rVV10's value. RPBE, without dispersion, has the same sign as r²SCAN+rVV10.", "zero_point_term_to_add_eV": {"r²SCAN+rVV10": -0.17}}, {"quantity": "reaction energy before anything leaves", "definition": "The energy of the path's end less that of the surface before the step.", "eV": {"r²SCAN+rVV10": 1.67, "HSE06-D3(BJ)": 1.74, "rev-vdW-DF2": 1.4, "RPBE": 1.38}, "agreement": "The slab's 3 methods with dispersion agree on the sign, and span 0.34 eV, or 20% of r²SCAN+rVV10's value. RPBE, without dispersion, has the same sign as r²SCAN+rVV10.", "zero_point_term_to_add_eV": {"r²SCAN+rVV10": -0.12}}, {"quantity": "desorption energy of what leaves", "definition": "The energy of the products apart less that of the path's end. It includes the surface's relaxation afterwards, and no barrier to it was searched for.", "eV": {"r²SCAN+rVV10": 0.03, "HSE06-D3(BJ)": 0.06, "rev-vdW-DF2": 0.05, "RPBE": 0.0}, "agreement": "The slab's 3 methods with dispersion agree on the sign, and span 0.03 eV.", "zero_point_term_to_add_eV": {"r²SCAN+rVV10": -0.05}}], "rate_constants": {"about": "log₁₀ of rates in s⁻¹ over one saddle at one site, by harmonic transition-state theory. Each takes its method's energies, and r²SCAN+rVV10's quantum vibrations of the atoms that the zero-point terms cover, with those under 50 cm⁻¹ raised to that. The spread is that of the methods with dispersion. It isn't the whole error, since tunnelling, other paths, anharmonic motion and the other atoms' entropy are left out. None is given where a barrier is too low for the theory, or from a molecule that the method binds by under 3kT. They haven't been checked against measurements, and aren't rates of growth or etching.", "tables": [{"of": "From the surface before the step over the saddle.", "rates": [{"celsius": 400, "log10_per_second": {"r²SCAN+rVV10": -3.4, "HSE06-D3(BJ)": -3.6, "rev-vdW-DF2": -1.6, "RPBE": -2.4}, "spread_in_decades": 2.0}, {"celsius": 600, "log10_per_second": {"r²SCAN+rVV10": 0.5, "HSE06-D3(BJ)": 0.4, "rev-vdW-DF2": 1.9, "RPBE": 1.3}, "spread_in_decades": 1.5}, {"celsius": 800, "log10_per_second": {"r²SCAN+rVV10": 2.9, "HSE06-D3(BJ)": 2.8, "rev-vdW-DF2": 4.1, "RPBE": 3.6}, "spread_in_decades": 1.3}, {"celsius": 1000, "log10_per_second": {"r²SCAN+rVV10": 4.6, "HSE06-D3(BJ)": 4.6, "rev-vdW-DF2": 5.6, "RPBE": 5.2}, "spread_in_decades": 1.0}]}]}, "notes": ["HSE06-D3(BJ)'s values are less sure, since the program warned of the saddle (dispersion reference change)."], "states": {"about": "All of these are r²SCAN+rVV10's, unless a key names another method. An atom's number is its place in the cell, and a bonded neighbour is any atom within about 1.3 times the sum of the covalent radii, which at a saddle can be a mere contact. Energies count from the surface before the step, with any arriving gas far away. An imaginary wavenumber is from DFT's curvature along a direction that the optimiser's model gave, so its size is a lower limit. Stiff vibrations are the harmonic ones above 1300 cm⁻¹, of the atoms around the reacting bonds alone. Bader's charges are left out where their basins were doubtful, and on a slab with covalent bonds between like atoms, where their signs can mislead. Löwdin's are on another scale, and are too positive by the electrons that their orbitals miss, as their mean shows. A slab's gap and edges are those of the whole thin slab at its k-points, surface states and underside included, so they aren't the material's own. Those points omit Γ, so they can overstate even the slab's gap, and serve only to compare states. Where a molecule has no bound empty level, its LUMO is a state of its box. The dipole is the whole cell's, and is positive where its positive end is on top.", "in_order": [{"state": "the surface before the step", "is": "a minimum", "energy_eV": 0.0, "lengths_Å": {"H112–H113": 4.63, "Si110–H112": 1.5, "Si3–H113": 1.49, "Si110–Si4": 2.45}, "stiff_vibrations_per_cm": [2123, 2151], "bonded_neighbours_Å": {"Si3": "H113 1.49, Si15 2.34, Si14 2.34, Si17 2.34", "Si4": "Si16 2.37, Si13 2.42, Si18 2.42, Si110 2.45", "Si110": "H112 1.50, Si6 2.45, Si4 2.45, Si2 2.45, Si16 2.68", "H112": "Si110 1.50", "H113": "Si3 1.49"}, "loewdin_charges_e": {"Si3": 0.16, "Si4": 0.02, "Si110": 0.25, "H112": -0.05, "H113": -0.04, "mean of all atoms": 0.04}, "gap_eV": {"r²SCAN+rVV10": 0.72, "HSE06-D3(BJ)": 1.03}, "band_edges_from_the_vacuum_eV": {"r²SCAN+rVV10": {"highest_filled": -4.98, "lowest_empty": -4.27}, "HSE06-D3(BJ)": {"highest_filled": -5.12, "lowest_empty": -4.09}}, "dipole_e_Å": -0.11}, {"state": "the path's start", "is": "a minimum", "energy_eV": 0.0, "lengths_Å": {"H112–H113": 4.63, "Si110–H112": 1.5, "Si3–H113": 1.49, "Si110–Si4": 2.45}}, {"state": "the saddle", "is": "a saddle", "energy_eV": 2.36, "lengths_Å": {"H112–H113": 0.95, "Si110–H112": 1.88, "Si3–H113": 1.9, "Si110–Si4": 2.93}, "angles_deg": {"Si110–H112–H113": 136, "Si3–H113–H112": 150}, "imaginary_wavenumber_per_cm": 506, "stiff_vibrations_per_cm": [1321], "bonded_neighbours_Å": {"Si3": "H113 1.90, Si14 2.34, Si17 2.34, Si15 2.37", "Si4": "Si16 2.34, Si13 2.40, Si18 2.40", "Si110": "H112 1.88, Si2 2.42, Si6 2.42, Si16 2.57", "H112": "H113 0.95, Si110 1.88", "H113": "H112 0.95, Si3 1.90"}, "loewdin_charges_e": {"Si3": -0.04, "Si4": 0.04, "Si110": 0.14, "H112": -0.04, "H113": 0.04, "mean of all atoms": 0.04}, "gap_eV": {"r²SCAN+rVV10": 0.61, "HSE06-D3(BJ)": 0.86}, "dipole_e_Å": -0.18}, {"state": "the path's end", "is": "a minimum", "energy_eV": 1.67, "lengths_Å": {"H112–H113": 0.74, "Si110–H112": 3.93, "Si3–H113": 3.39, "Si110–Si4": 2.47}, "stiff_vibrations_per_cm": [4377], "bonded_neighbours_Å": {"Si3": "Si15 2.35, Si14 2.35, Si17 2.35", "Si4": "Si16 2.39, Si13 2.40, Si18 2.40, Si110 2.47", "Si110": "Si16 2.40, Si2 2.47, Si4 2.47, Si6 2.47", "H112": "H113 0.74", "H113": "H112 0.74"}, "loewdin_charges_e": {"Si3": -0.18, "Si4": 0.07, "Si110": 0.15, "H112": 0.04, "H113": 0.03, "mean of all atoms": 0.04}, "gap_eV": {"r²SCAN+rVV10": 0.8, "HSE06-D3(BJ)": 1.12}, "dipole_e_Å": -0.23}, {"state": "the surface after the step", "is": "a minimum", "lengths_Å": {"Si110–Si4": 2.47}, "bonded_neighbours_Å": {"Si3": "Si14 2.35, Si17 2.35, Si15 2.35", "Si4": "Si16 2.39, Si13 2.40, Si18 2.40, Si110 2.47", "Si110": "Si16 2.40, Si2 2.47, Si4 2.47, Si6 2.47"}, "loewdin_charges_e": {"Si3": -0.18, "Si4": 0.07, "Si110": 0.15, "mean of all atoms": 0.04}, "gap_eV": {"r²SCAN+rVV10": 0.79, "HSE06-D3(BJ)": 1.11}, "band_edges_from_the_vacuum_eV": {"r²SCAN+rVV10": {"highest_filled": -5.12, "lowest_empty": -4.32}, "HSE06-D3(BJ)": {"highest_filled": -5.24, "lowest_empty": -4.13}}, "dipole_e_Å": -0.23}, {"state": "the leaving gas", "is": "a molecule of H₂", "lengths_Å": {"H112–H113": 0.74}, "stiff_vibrations_per_cm": [4429], "bonded_neighbours_Å": {"H112": "H113 0.74", "H113": "H112 0.74"}, "loewdin_charges_e": {"H112": 0.04, "H113": 0.04, "mean of all atoms": 0.04}, "homo_lumo_gap_eV": {"r²SCAN+rVV10": 10.91, "HSE06-D3(BJ)": 11.49}}]}, "structures": {"about": "Positions in Å of the reacting groups and the atoms that hold them, with the vacuum along +z. The slab is periodic in its plane, so two bonded atoms may be printed a cell apart. The minima and saddles are r²SCAN+rVV10's.", "the path's start": "Si2 9.02 0.18 17.65; Si3 5.55 1.92 17.77; Si4 11.99 1.92 17.65; Si6 9.01 3.67 17.65; Si13 13.20 -0.09 17.08; Si14 6.69 0.02 17.03; Si15 3.34 1.92 17.01; Si16 9.99 1.92 16.39; Si17 6.69 3.83 17.03; Si18 13.20 3.94 17.08; Si110 9.99 1.92 19.07; H112 9.98 1.92 20.56; H113 5.53 1.92 19.26", "the saddle": "Si2 8.93 0.10 17.55; Si3 5.68 1.92 17.96; Si4 12.07 1.92 17.62; Si6 8.92 3.75 17.55; Si13 13.24 -0.10 17.09; Si14 6.63 0.04 16.95; Si15 3.45 1.92 17.12; Si16 10.02 1.93 16.51; Si17 6.63 3.81 16.95; Si18 13.24 3.95 17.09; Si110 9.50 1.92 19.03; H112 7.77 1.92 19.77; H113 6.88 1.92 19.43", "the path's end": "Si2 8.93 0.09 17.57; Si3 5.55 1.92 18.17; Si4 12.09 1.92 17.57; Si6 8.93 3.75 17.57; Si13 13.24 -0.13 17.06; Si14 6.58 0.13 17.06; Si15 3.47 1.92 17.06; Si16 9.98 1.93 16.45; Si17 6.58 3.72 17.06; Si18 13.24 3.97 17.06; Si110 9.98 1.92 18.85; H112 7.46 2.91 21.69; H113 7.04 2.75 21.10"}, "run_times": ["relaxations with the learned potential PET-MAD and D3(BJ) (113 atoms): 33 s on 8 vCPUs (AMD EPYC).", "search for the step's paths with the learned potential PET-MAD and D3(BJ) (113 atoms): 446 s on 16 vCPUs (AMD EPYC).", "r²SCAN+rVV10 relaxation in our DFT code, with the learned potential PET-MAD choosing the steps, 3 runs (111 to 113 atoms): 44 to 71 s each on 16 vCPUs (AMD EPYC).", "r²SCAN+rVV10 single point in our DFT code, with a search for lower electronic states, 7 runs (111 to 113 atoms): 117 to 289 s each on 16 vCPUs (AMD EPYC).", "r²SCAN+rVV10 search for saddles and their ends in our DFT code, with the learned potential PET-MAD choosing the steps (113 atoms): 1,165 s on 16 vCPUs (AMD EPYC).", "r²SCAN+rVV10 relaxation of a molecule in our DFT code, with the learned potential PET-MAD choosing the steps (2 atoms): 15 s on 8 vCPUs (AMD EPYC).", "r²SCAN+rVV10 single point of a molecule in our DFT code, with a search for lower electronic states (2 atoms): 19 s on 8 vCPUs (AMD EPYC).", "rev-vdW-DF2 single point of a molecule in our DFT code, with a search for lower electronic states (2 atoms): 10 s on 8 vCPUs (AMD EPYC).", "RPBE single point of a molecule in our DFT code, with a search for lower electronic states (2 atoms): 6 s on 8 vCPUs (AMD EPYC).", "HSE06-D3(BJ) single point of a molecule in our DFT code, with a search for lower electronic states (2 atoms): 9 s on 8 vCPUs (AMD EPYC).", "rev-vdW-DF2 single point in our DFT code, with a search for lower electronic states (113 atoms): 79 s on 16 vCPUs (AMD EPYC).", "RPBE single point in our DFT code, with a search for lower electronic states (113 atoms): 65 s on 16 vCPUs (AMD EPYC).", "HSE06-D3(BJ) single point in our DFT code, with a search for lower electronic states (113 atoms): 16 s on one H200.", "rev-vdW-DF2 single points on 3 structures in our DFT code, with a search for lower electronic states (113 atoms): 267 s on 16 vCPUs (AMD EPYC).", "RPBE single points on 3 structures in our DFT code, with a search for lower electronic states (113 atoms): 234 s on 16 vCPUs (AMD EPYC).", "HSE06-D3(BJ) single points on 3 structures in our DFT code, with a search for lower electronic states (113 atoms): 52 s on one H200.", "r²SCAN+rVV10 force constants by finite differences in our DFT code, 4 runs (111 to 113 atoms): 535 to 1,099 s each on 16 vCPUs (AMD EPYC).", "r²SCAN+rVV10 force constants by finite differences in our DFT code (2 atoms): 20 s on 8 vCPUs (AMD EPYC)."]}